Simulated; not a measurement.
{"formula": "Y5CuSe4", "space_group": "C2/m", "property": "plasma frequency and Fermi velocity", "method": {"name": "r²SCAN", "program": "The DFT code and BoltzTraP2 26.3.1", "known_error": "In our tests on 28 metals, its plasma frequencies missed the measured ones by 13% in the median and were mostly too high, most of all in the magnets Fe and FeSn, at 1.7 and 2.6 times the measured."}, "notes": ["BoltzTraP2 interpolated the bands from 1796 irreducible k-points. The sums over the Fermi surface are at 300 K, without spin–orbit coupling. The plasma frequency is Drude's, unscreened. All electrons are taken to have one mean free path λ, which isn't calculated. Correlations that make electrons heavier are left out."], "values": {"plasma_frequency_eV": 2.08, "rms_fermi_velocity_1e5_m_per_s": 3.21, "resistivity_times_mean_free_path_1e-16_ohm_m2": 39.8, "lowest_plasma_frequency_eV": 1.8, "highest_plasma_frequency_eV": 2.41, "resistivity_times_mean_free_path_along_best_axis_1e-16_ohm_m2": 31.5, "resistivity_times_mean_free_path_along_worst_axis_1e-16_ohm_m2": 48.9}, "structure": {"cell": {"a": 13.726, "b": 4, "c": 10.107, "beta": 120.14}, "sites": [["Y", "2a", 0, 0, 0], ["Y", "4i", 0.1907, 0, 0.7849], ["Y", "4i", 0.4068, 0, 0.5947], ["Cu", "2c", 0, 0, 0.5], ["Se", "4i", 0.1955, 0, 0.2993], ["Se", "4i", 0.3943, 0, 0.0892]], "relaxed_in": "r²SCAN", "starting_structure": "a calculated one from the Alexandria database"}, "ground_state": {"method": "r²SCAN", "program": "dft", "energy_above_hull_meV_per_atom": 18, "magnetic_order": "none"}, "notes_on_the_results": {"notes": ["The plasma frequency is 2.41 eV along b, 1.99 along a and 1.80 normal to the ab plane, with a root mean square of 2.08. On their own k-mesh, these sums have 0.39 states per eV and atom at the Fermi level.", "The resistivity times λ is 31.5 × 10⁻¹⁶ Ω m² along b, 42.9 at 4° from the normal to the bc plane and 48.9 at 4° from c, with a harmonic mean of 39.8."]}, "run_times": {"this_property": ["r²SCAN single point with band energies, 7 runs (10 atoms, 200 k-points): from 11 s (bands at 88 k-points) to 72 s (bands at 1,796 k-points) on 16 vCPUs (AMD EPYC), summing to 3.3 min.", "BoltzTraP2, band interpolation and Boltzmann transport, 4 runs (10 atoms, 5 bands): from 2 s (88 irreducible k-points) to 12 s (1,796 irreducible k-points) on 4 vCPUs (AMD EPYC), summing to 19 s.", "Together these used 54 vCPU-minutes."]}}